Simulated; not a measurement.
{"formula": "Ca3ScTe4", "space_group": "Cmmm", "property": "orbital make-up of the electronic states", "method": {"name": "r²SCAN+rVV10, with Löwdin's projections of the states", "program": "our DFT code", "known_error": "In our tests on 61 crystals, our DFT code and VASP agreed within 0.05 eV on a centre and 1 point on a share nine times in ten, but another choice of orbitals often changes a share by 10 to 60% of itself, and typically moves a centre by 0.1 eV, or by 0.3 for an early metal's d and 0.7 for a metal's p."}, "notes": ["Our DFT code projects the states on free atoms' orbitals, made orthogonal by Löwdin's method, and our own script averages over energy, so counts and shares are approximate.", "A shell's centre is the mean energy of the middle 80% of its filled states, over all its element's atoms, and its marks are the means around their 10% and 90% points. Its count includes its share of the bonds, so a formally empty shell has one too.", "Energies are from the Fermi level, and states are counted down to −17 eV. A shell may have gaps between its marks, so its centre is a mean and needn't be a level. Weight in a distant band can pull a mark far out, and the centre too.", "Densities of states are of both spins, and are converged to about 5%, except beside narrow peaks and in dips. Those at the Fermi level are averaged over about 0.1 eV, so beside a steep edge they take in its tail.", "The rest of the states lies in shells that aren't named, such as most elements' outer s, or in no orbital, as between the atoms. Most metals' empty p shells aren't projected on, so their neighbours' counts and shares take in part of that weight.", "The empty d shell of Ca is projected on for the shares, and not for the counts.", "The d shells of Ca and Sc are wide enough to take in part of the neighbours' states, so their weight in the filled states and at the Fermi level can be too high.", "These states are calculated without spin–orbit coupling, which would split Te 5p."], "caution": "The crystal's structure or ground state is in some doubt; see the notes after the results.", "structure": {"cell": {"a": 8.809, "b": 12.408, "c": 4.369}, "sites": [["Ca", "2a", 0, 0, 0], ["Ca", "4f", 0.25, 0.25, 0.5], ["Sc", "2b", 0.5, 0, 0], ["Te", "4h", 0.2629, 0, 0.5], ["Te", "4i", 0, 0.2572, 0]], "relaxed_in": "r²SCAN+rVV10", "starting_structure": "a calculated one from the Alexandria database"}, "values": {"filled_shells": {"Sc 3d": {"electrons_per_atom": 1.8, "centre_eV": -2.74, "lower_mark_eV": null, "upper_mark_eV": -0.1}, "Te 5s": {"electrons_per_atom": 1.8, "centre_eV": -12.32, "lower_mark_eV": -12.7, "upper_mark_eV": -12.1}, "Te 5p": {"electrons_per_atom": 5.2, "centre_eV": -3.91, "lower_mark_eV": -5.2, "upper_mark_eV": -2.9}}, "states_at_the_fermi_level_per_eV_per_atom": 0.35, "mean_states_per_eV_per_atom_in_ranges_from_the_fermi_level": {"−1.5 to 0 eV": 0.084, "−0.3 to 0 eV": 0.29, "0 to 0.3 eV": 0.51, "0 to 1.5 eV": 0.8}, "shares_at_the_fermi_level_percent": {"Sc 3d": 63, "Ca 3d": 25, "Te 5p": 5, "the rest": 7}, "states_at_the_fermi_level_per_eV_per_atom_of_its_element": {"Ca 3d": 0.23, "Sc 3d": 1.74, "Te 5s": 0.002, "Te 5p": 0.036}}, "ground_state": {"method": "r²SCAN+rVV10", "program": "our DFT code", "energy_above_hull_meV_per_atom": 53, "magnetic_order": "ferromagnetic", "kind_of_order_is_decided_in_this_method": false}, "notes_on_the_results": {"notes": ["Part of Sc 3d lies far down, among the s bands, which pull its lower mark down to −7.0 eV, so that isn't given as a value.", "Within 1.5 eV of the Fermi level the density of states, per eV and atom and averaged over about 0.1 eV, is highest (1.29) at the upper end of that range. Unaveraged, it is under 0.002, as in a gap or a very light band, from about −1.98 to −0.78 eV.", "The remaining notes are on the crystal's structure and ground state.", "The magnetic order is undecided, since the lowest states are too close to rank with confidence. DFT often gives a metal weak moments that the real one lacks, so this one's may not be real."]}, "run_times": {"this_property": ["Our DFT code, r²SCAN+rVV10 single point with density of states, 4 runs (8 atoms, 1,215-point k-mesh for the density of states, spin-polarised): from 56 s (200 k-points) to 98 s (768 k-points) on 16 vCPUs (AMD EPYC), summing to 5.1 min.", "Of these, the runs added for the analysis of the shells (methods run: r²SCAN+rVV10) used 41 vCPU-minutes.", "Of these, the runs added for the analysis of the Fermi level (methods run: r²SCAN+rVV10) used 41 vCPU-minutes.", "A calculation may also rest on runs that weren't added for it."]}}